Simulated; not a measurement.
{"formula": "Rb2PuBr6", "space_group": "P2_1/c", "property": "orbital make-up of the electronic states", "method": {"name": "r²SCAN+U (U = 1 eV on Pu), with Löwdin's projections of the states", "program": "dft", "known_error": "We haven't tested it with a U on an f shell, and without a U another choice of orbitals often changes a share by 10 to 60% of itself, and typically moves a centre by 0.1 eV, or by 0.3 for an early metal's d and 0.7 for a metal's p."}, "notes": ["The DFT code projects the states on free atoms' orbitals, made orthogonal by Löwdin's method, and our own script averages over energy, so counts and shares are approximate.", "A shell's centre is the mean energy of the middle 80% of its filled states, over all its element's atoms, and its marks are the means around their 10% and 90% points. Its count includes its share of the bonds, so a formally empty shell has one too.", "Energies are from the valence-band top, and states are counted down to −12 eV, or −17 for Rb 4p, Pu 6d and Br 4p. A shell may have gaps between its marks, so its centre is a mean and needn't be a level. Weight in a distant band can pull a mark far out, and the centre too.", "The U lowers the filled states of the shell that it acts on and raises the empty ones, so these figures depend on its size.", "In reality the 5f states of Pu are much changed by spin–orbit coupling and by correlation, which are left out, so their figures are only a rough guide.", "The shares of the highest filled and the lowest empty state are means over any states that are degenerate with them. Those within 0.3 eV can differ, since a flatter band nearby can outweigh that state.", "The rest of the states lies in shells that aren't named, such as most elements' outer s, or in no orbital, as between the atoms. Most metals' empty p shells aren't projected on, so their neighbours' counts and shares take in part of that weight.", "The d shell of Pu is wide enough to take in part of the neighbours' states, so its weight in the filled states can be too high.", "These states are calculated without spin–orbit coupling, which would split Br 4p and Rb 4p.", "The remaining notes are on the crystal's structure and ground state.", "With spin–orbit coupling a gap in r²SCAN+U is usually too narrow, so it needn't be nearer the real one than the gap without.", "r²SCAN+U can choose the wrong magnetic order, or give one to a crystal that really has none."], "caution": "The crystal's structure or ground state is in some doubt; see the notes after the results.", "values": {"filled_shells": {"Rb 4p": {"electrons_per_atom": 6.0, "centre_eV": -9.24, "lower_mark_eV": -9.3, "upper_mark_eV": -9.2}, "Pu 6d": {"electrons_per_atom": 2.3, "centre_eV": null, "lower_mark_eV": null, "upper_mark_eV": -1.5}, "Pu 5f": {"electrons_per_atom": 4.9, "centre_eV": -1.64, "lower_mark_eV": -2.2, "upper_mark_eV": -0.4}, "Br 4p": {"electrons_per_atom": 5.4, "centre_eV": -1.17, "lower_mark_eV": -2.2, "upper_mark_eV": -0.3}}, "shares_within_0.3_eV_of_the_valence_band_top_percent": {"Br 4p": 85, "Pu 5f": 13, "the rest": 1}, "shares_within_0.3_eV_of_the_conduction_band_bottom_percent": {"Pu 5f": 81, "Br 4p": 17, "the rest": 1}, "shares_of_the_highest_filled_state_percent": {"Br 4p": 67, "Pu 5f": 31, "the rest": 1}, "shares_of_the_lowest_empty_state_percent": {"Pu 5f": 92, "Br 4p": 7, "the rest": 1}}, "structure": {"cell": {"a": 7.761, "b": 7.907, "c": 13.296, "beta": 123.83}, "sites": [["Rb", "4e", 0.2693, 0.056, 0.7529], ["Pu", "2a", 0, 0, 0], ["Br", "4e", 0.1865, 0.0023, 0.2476], ["Br", "4e", 0.2334, 0.7168, 0.0301], ["Br", "4e", 0.3228, 0.1997, 0.0358]], "relaxed_in": "r²SCAN+U (U = 1 eV on Pu)", "starting_structure": "a guess, made by putting other elements into another crystal's structure, and relaxing or resizing it with learned potentials"}, "ground_state": {"method": "r²SCAN+U", "program": "dft", "energy_above_hull_meV_per_atom": 0, "magnetic_order": "antiferromagnetic", "kind_of_order_is_decided_in_this_method": false}, "notes_on_the_results": {"notes": ["Part of Pu 6d lies far down, among the s bands, which pull its lower mark down to −13.4 eV, and can pull its centre too, which comes out at −3.97 eV, so neither is given as a value.", "The highest energy at which Rb 4p holds most of the states is −9.17 eV, and the next band begins 6.35 eV above that.", "The remaining notes are on the crystal's structure and ground state.", "The crystal's relaxation began in space group P4/mnc with 18 atoms in the primitive cell, and didn't keep that symmetry.", "The ground state's moments on plutonium are the spins alone, without the orbital moments that spin–orbit coupling brings. The real moments on plutonium, and their order, may be quite different, or they may vanish.", "The magnetic order is undecided, since the lowest states are too close to rank with confidence. The spins lie 7.7 Å or more apart and hardly couple, so they would be paramagnetic at all but the lowest temperatures.", "The electrons with a U may settle in several states, and this is the lowest that a search found in this cell. An order of f orbitals can distort a crystal far more here than it really does.", "The ground state's band edges weren't searched for again with spin–orbit coupling, so its gap with that may be too wide."]}, "run_times": {"this_property": ["r²SCAN+U single point with density of states (36 atoms, 36 k-points, 175-point k-mesh for the density of states, spin-polarised): 3.5 min on 16 vCPUs (AMD EPYC)."]}}